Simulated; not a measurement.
{"material": "amorphous Sr₀.₉Hf₀.₁O₁.₁ on monolayer WS₂", "family": "amorphous insulators on monolayer channels", "design": {"channel": "WS2", "host": "Sr", "guest": "Hf", "share": 0.1, "nitrogen": 0}, "what": "one periodic stack of amorphous Sr₀.₉Hf₀.₁O₁.₁ and monolayer WS₂, with two interfaces", "formula": "Hf5Sr47W12H8O61S24", "method": "A stack is periodic, with one perfect trigonal prismatic sheet of 12 formula units between the two faces of a film of the insulator. The film was melted and quenched alone by the learned potential PET-MAD, with every mass set to 25 u, and four hydrogens on each face, which extra anions balance (two H₂O in an oxide). Restraints kept it within 21 Å, the anions apart, and each hydrogen on an anion near its face. That potential, with D3's dispersion, laid the sheet on the film and set the stack's height. Then r²SCAN+rVV10 relaxed its atoms for up to about eight steps at Γ, and r²SCAN at one other k-point lined up the sheet and the film's middle by the potentials at their atoms. The insulator's edges are medians over 6 cells of the glass alone, which PET-MAD quenched and r²SCAN relaxed. They are from PBE0 with 1/ε∞ of exact exchange, in one snapshot of PET-MAD's zero-point and 300 K vibrations. The sheet is cut from the 2H crystal, as r²SCAN+rVV10 relaxes that. Its edges are the free sheet's in HSE06, each moved as spin–orbit coupling moves r²SCAN's. The code is our DFT code, but for the crystal, the spin–orbit shifts and the glass's ε∞, which are VASP's.", "check_against_measurements": {"summary": "This method failed its check, against 20 barriers for holes by photoemission on MoS₂ and WS₂ of one or more layers. A change of insulator was 1.31 eV off (root mean square), where 0.5 was allowed and predicting no change gives 1.28. The values were 1.0 eV off, and the worst, one each of TiO₂ and ZnO, 2.5 eV. Three changes of channel on silica were 0.95 eV off, against 0.57. Six conduction edges by internal photoemission were from 0.4 eV too low to 1.4 eV too high. These figures are from before hydrogen was tethered to the anions in the melt. The channel's gap, which the barrier for electrons subtracts, is unchecked, as are the density, the permittivity and the bonds.", "properties": {}}, "caveats": ["The barriers rest on the dipoles of the film's faces, which the potential and the assumed amount of hydrogen set, and the standard errors leave that out. The potential feels no long-range field, and nothing keeps a film unpolarised. So a stack's barriers are for the film's middle, between faces whose own can differ by 2 eV. An insulator that is grown on a sheet may meet it quite differently, and its screening of the sheet's gap isn't included.", "A stack has a gap if r²SCAN gives it over 0.3 eV at its one k-point. The others are averaged in, and the mean is unsound if they are the majority.", "By our own rule, a cell is partly crystallised if its cations' strongest Bragg peak is over half a perfect crystal's. Glassy ones have 0.15 to 0.4 of it, and some lie between.", "The hybrid's gaps of these glasses can miss those of real films by about 2 eV either way. Silica's is 9.9 eV against a measured 8.9 (Afanas'ev and Stesmans, 2000).", "The quick quench leaves defects in some films, such as molecules of water, or silicon with under four anions."], "this_stack": {"electron_barrier_ev": null, "hole_barrier_ev": null, "r2scan_gap_at_one_k_point_ev": 0.127}, "mean_of_all_stacks": {"electron_barrier_ev": null, "hole_barrier_ev": null, "percent_with_a_gap": 25.0}, "partly_crystallised": false, "strongest_bragg_peak_of_the_cations": 0.315, "closest_pair_across_without_hydrogen": {"atoms": "S–O", "angstrom": 2.7}, "hydrogens_on_no_anion": 0, "oxygens_with_two_or_more_hydrogens": 0, "quench_ps": 14.7, "structure_from_learned_potential": {"lattice_angstrom": [[10.97, 0.0, 0.0], [-5.485, 9.5, 0.0], [0.0, 0.0, 27.476]], "sites_fractional": [["W", 0.1283, 0.6584, 0.0641], ["S", 0.7942, 0.3257, 0.0054], ["S", 0.7944, 0.3237, 0.1186], ["W", 0.2923, 0.9906, 0.0633], ["S", 0.9573, 0.6586, 0.01], ["S", 0.9584, 0.656, 0.1206], ["W", 0.1268, 0.1579, 0.0633], ["S", 0.7962, 0.8263, 0.0068], ["S", 0.7911, 0.8252, 0.1193], ["W", 0.2937, 0.4919, 0.0623], ["S", 0.9612, 0.1584, 0.0057], ["S", 0.9608, 0.1598, 0.1195], ["W", 0.4597, 0.8245, 0.0628], ["S", 0.1266, 0.4932, 0.0059], ["S", 0.1271, 0.4904, 0.1198], ["W", 0.4603, 0.3249, 0.0622], ["S", 0.1259, 0.9908, 0.0068], ["S", 0.1286, 0.9936, 0.1213], ["W", 0.6263, 0.6582, 0.0624], ["S", 0.2929, 0.3237, 0.0057], ["S", 0.295, 0.326, 0.1194], ["W", 0.7943, 0.9932, 0.0628], ["S", 0.4606, 0.6588, 0.0053], ["S", 0.4599, 0.6577, 0.1193], ["W", 0.627, 0.1585, 0.0619], ["S", 0.2923, 0.8248, 0.0065], ["S", 0.2944, 0.8252, 0.1206], ["W", 0.7907, 0.4891, 0.0634], ["S", 0.4588, 0.1567, 0.0054], ["S", 0.4605, 0.1583, 0.1186], ["W", 0.9613, 0.8278, 0.0647], ["S", 0.6276, 0.4916, 0.0056], ["S", 0.6253, 0.4922, 0.1192], ["W", 0.9612, 0.3252, 0.0622], ["S", 0.6269, 0.9913, 0.0057], ["S", 0.6266, 0.993, 0.119], ["Hf", 0.866, 0.859, 0.439], ["O", 0.2359, 0.5001, 0.681], ["Sr", 0.0381, 0.6236, 0.6257], ["Sr", 0.9844, 0.8556, 0.5528], ["O", 0.5409, 0.9447, 0.8774], ["O", 0.3735, 0.1358, 0.6911], ["Sr", 0.2014, 0.594, 0.3735], ["O", 0.9552, 0.7466, 0.4444], ["Sr", 0.9711, 0.3266, 0.6999], ["O", 0.8026, 0.4437, 0.4033], ["Sr", 0.3101, 0.5347, 0.4904], ["O", 0.5294, 0.9456, 0.4718], ["Sr", 0.9363, 0.8673, 0.8557], ["Sr", 0.8473, 0.8425, 0.2317], ["O", 0.0128, 0.0257, 0.399], ["Sr", 0.619, 0.1922, 0.4629], ["O", 0.904, 0.9918, 0.4962], ["O", 0.8547, 0.2843, 0.5092], ["Sr", 0.254, 0.2651, 0.3918], ["O", 0.1618, 0.1438, 0.5973], ["Sr", 0.5425, 0.341, 0.2826], ["O", 0.1537, 0.7443, 0.7609], ["Sr", 0.3106, 0.8992, 0.8358], ["Sr", 0.5425, 0.6769, 0.3032], ["O", 0.0562, 0.7802, 0.2354], ["Sr", 0.3556, 0.8406, 0.5309], ["O", 0.1613, 0.0703, 0.804], ["O", 0.2031, 0.6611, 0.4574], ["O", 0.5694, 0.7578, 0.6896], ["O", 0.1807, 0.2934, 0.4837], ["O", 0.0625, 0.8457, 0.6445], ["Sr", 0.0697, 0.6861, 0.9136], ["Sr", 0.284, 0.2897, 0.6644], ["O", 0.4228, 0.7856, 0.3438], ["Sr", 0.5346, 0.7829, 0.4178], ["Sr", 0.1522, 0.951, 0.7265], ["O", 0.9196, 0.2974, 0.225], ["Sr", 0.5006, 0.0403, 0.3521], ["Sr", 0.9409, 0.9903, 0.6505], ["O", 0.3109, 0.5756, 0.2519], ["O", 0.5123, 0.7158, 0.7918], ["O", 0.0312, 0.3173, 0.3613], ["O", 0.5129, 0.1895, 0.8534], ["Hf", 0.0429, 0.152, 0.7889], ["O", 0.8275, 0.8029, 0.7314], ["O", 0.8348, 0.3417, 0.7735], ["Sr", 0.688, 0.6363, 0.6642], ["O", 0.0079, 0.0535, 0.2702], ["O", 0.1602, 0.9187, 0.8924], ["O", 0.3138, 0.286, 0.3063], ["O", 0.221, 0.9518, 0.5233], ["O", 0.7436, 0.7898, 0.377], ["O", 0.4607, 0.4943, 0.6205], ["O", 0.2379, 0.6689, 0.8692], ["O", 0.4041, 0.1552, 0.4108], ["Sr", 0.4578, 0.6713, 0.8793], ["Sr", 0.7396, 0.308, 0.5827], ["Sr", 0.8786, 0.5017, 0.238], ["O", 0.989, 0.5209, 0.3164], ["Sr", 0.341, 0.7296, 0.7226], ["O", 0.0632, 0.145, 0.7171], ["O", 0.6441, 0.3216, 0.208], ["O", 0.4157, 0.4306, 0.8581], ["O", 0.1777, 0.5062, 0.5756], ["O", 0.7458, 0.1433, 0.3897], ["O", 0.8257, 0.4504, 0.6697], ["O", 0.908, 0.6204, 0.8442], ["Sr", 0.6068, 0.4981, 0.428], ["Sr", 0.8487, 0.0233, 0.3338], ["O", 0.4669, 0.6995, 0.5554], ["Sr", 0.2747, 0.7824, 0.2742], ["O", 0.0335, 0.1424, 0.8728], ["Sr", 0.8715, 0.602, 0.7522], ["Sr", 0.9508, 0.5397, 0.4836], ["Sr", 0.2764, 0.1843, 0.8846], ["Sr", 0.6528, 0.101, 0.2337], ["O", 0.6821, 0.901, 0.2651], ["Sr", 0.608, 0.9697, 0.6459], ["Hf", 0.6742, 0.8481, 0.7524], ["Sr", 0.2002, 0.0302, 0.2938], ["O", 0.7663, 0.8185, 0.598], ["O", 0.6155, 0.9986, 0.7387], ["Sr", 0.704, 0.1247, 0.8167], ["Hf", 0.8529, 0.3399, 0.3548], ["O", 0.6118, 0.4682, 0.7566], ["Sr", 0.6485, 0.4663, 0.8506], ["O", 0.5395, 0.0693, 0.5809], ["O", 0.3351, 0.7788, 0.6346], ["O", 0.8537, 0.1652, 0.6294], ["Sr", 0.6363, 0.5888, 0.5503], ["Sr", 0.0622, 0.5204, 0.813], ["Sr", 0.1255, 0.3153, 0.2736], ["Sr", 0.6851, 0.9251, 0.5341], ["O", 0.4011, 0.5231, 0.4073], ["Sr", 0.3045, 0.0062, 0.6162], ["Sr", 0.9167, 0.6839, 0.3482], ["Sr", 0.954, 0.1961, 0.4451], ["Sr", 0.0311, 0.252, 0.5604], ["Hf", 0.3493, 0.6017, 0.616], ["O", 0.7037, 0.7054, 0.8935], ["O", 0.7094, 0.2628, 0.3038], ["Sr", 0.2125, 0.9045, 0.4316], ["O", 0.6765, 0.7218, 0.4752], ["O", 0.8812, 0.5949, 0.5598], ["O", 0.5653, 0.374, 0.5042], ["O", 0.1713, 0.8325, 0.347], ["Sr", 0.3147, 0.2009, 0.5189], ["Sr", 0.3929, 0.4615, 0.7758], ["Sr", 0.6164, 0.2736, 0.7204], ["O", 0.4215, 0.0363, 0.27], ["O", 0.7314, 0.6029, 0.2801], ["O", 0.8345, 0.005, 0.7981], ["O", 0.1318, 0.357, 0.7864], ["H", 0.09, 0.8144, 0.2031], ["H", 0.5911, 0.3226, 0.1806], ["H", 0.9409, 0.2779, 0.1929], ["H", 0.3282, 0.5737, 0.2177], ["H", 0.5509, 0.9611, 0.912], ["H", 0.7121, 0.7029, 0.9283], ["H", 0.5239, 0.1364, 0.8794], ["H", 0.9893, 0.176, 0.8949]]}, "structure_after_r2scan": {"lattice_angstrom": [[10.97, 0.0, 0.0], [-5.485, 9.5, 0.0], [0.0, 0.0, 27.476]], "sites_fractional": [["W", 0.0826, 0.6548, 0.0619], ["S", 0.748, 0.3212, 0.0034], ["S", 0.7512, 0.3203, 0.1181], ["W", 0.2471, 0.9872, 0.0618], ["S", 0.9117, 0.6547, 0.0064], ["S", 0.9135, 0.6526, 0.1189], ["W", 0.0822, 0.1532, 0.0614], ["S", 0.7488, 0.8219, 0.0054], ["S", 0.7477, 0.8216, 0.1194], ["W", 0.2494, 0.4884, 0.0613], ["S", 0.9152, 0.1528, 0.0039], ["S", 0.9163, 0.1553, 0.1178], ["W", 0.4149, 0.8205, 0.0622], ["S", 0.0831, 0.4886, 0.0041], ["S", 0.0815, 0.4869, 0.1184], ["W", 0.4151, 0.3213, 0.0616], ["S", 0.0816, 0.9865, 0.0041], ["S", 0.0825, 0.989, 0.1197], ["W", 0.5818, 0.6536, 0.0621], ["S", 0.2485, 0.3206, 0.0042], ["S", 0.2481, 0.3212, 0.1186], ["W", 0.7489, 0.9882, 0.0618], ["S", 0.4167, 0.6554, 0.0045], ["S", 0.4147, 0.6535, 0.119], ["W", 0.5829, 0.1558, 0.0613], ["S", 0.2502, 0.8229, 0.005], ["S", 0.2483, 0.8209, 0.1192], ["W", 0.7461, 0.4846, 0.062], ["S", 0.414, 0.1538, 0.0043], ["S", 0.415, 0.154, 0.1183], ["W", 0.9158, 0.8235, 0.0625], ["S", 0.5813, 0.4873, 0.0046], ["S", 0.5813, 0.4864, 0.1194], ["W", 0.9153, 0.3211, 0.0604], ["S", 0.5817, 0.9873, 0.0049], ["S", 0.582, 0.9889, 0.1189], ["Hf", 0.8856, 0.8708, 0.438], ["O", 0.2651, 0.5053, 0.6848], ["Sr", 0.0552, 0.627, 0.6243], ["Sr", 0.0021, 0.8631, 0.5524], ["O", 0.5519, 0.9435, 0.8768], ["O", 0.3889, 0.1374, 0.692], ["Sr", 0.2159, 0.5977, 0.3757], ["O", 0.9707, 0.7557, 0.4459], ["Sr", 0.9938, 0.331, 0.7006], ["O", 0.8158, 0.4484, 0.4026], ["Sr", 0.3224, 0.5418, 0.493], ["O", 0.5351, 0.9528, 0.4689], ["Sr", 0.944, 0.8637, 0.8572], ["Sr", 0.8681, 0.8443, 0.2333], ["O", 0.0314, 0.0351, 0.3969], ["Sr", 0.6323, 0.2026, 0.4619], ["O", 0.9239, 0.002, 0.4954], ["O", 0.8667, 0.2887, 0.5089], ["Sr", 0.2714, 0.2801, 0.3962], ["O", 0.1762, 0.1452, 0.5978], ["Sr", 0.5504, 0.3439, 0.2854], ["O", 0.1748, 0.7454, 0.7651], ["Sr", 0.3128, 0.8916, 0.84], ["Sr", 0.55, 0.6804, 0.3005], ["O", 0.0511, 0.755, 0.2284], ["Sr", 0.3748, 0.8486, 0.5323], ["O", 0.1711, 0.0581, 0.8062], ["O", 0.2118, 0.6652, 0.4594], ["O", 0.587, 0.7512, 0.6894], ["O", 0.1958, 0.2997, 0.4842], ["O", 0.0803, 0.849, 0.6448], ["Sr", 0.0659, 0.6725, 0.9153], ["Sr", 0.3033, 0.292, 0.6641], ["O", 0.4342, 0.79, 0.3421], ["Sr", 0.5522, 0.7929, 0.4162], ["Sr", 0.1679, 0.9489, 0.7275], ["O", 0.9211, 0.2911, 0.2233], ["Sr", 0.515, 0.0428, 0.3526], ["Sr", 0.963, 0.9956, 0.6508], ["O", 0.3172, 0.5831, 0.2506], ["O", 0.53, 0.716, 0.7918], ["O", 0.0452, 0.3241, 0.3621], ["O", 0.5221, 0.1834, 0.8539], ["Hf", 0.0585, 0.1471, 0.7897], ["O", 0.848, 0.8023, 0.7313], ["O", 0.8515, 0.3423, 0.7739], ["Sr", 0.7134, 0.6392, 0.6617], ["O", 0.0288, 0.0559, 0.2716], ["O", 0.1627, 0.9112, 0.9002], ["O", 0.3311, 0.311, 0.3095], ["O", 0.2409, 0.9609, 0.5248], ["O", 0.7607, 0.7947, 0.3761], ["O", 0.4797, 0.495, 0.619], ["O", 0.2448, 0.6632, 0.8755], ["O", 0.4106, 0.1532, 0.4027], ["Sr", 0.4715, 0.6668, 0.8773], ["Sr", 0.7618, 0.3061, 0.5858], ["Sr", 0.8768, 0.4914, 0.2398], ["O", 0.001, 0.5226, 0.3152], ["Sr", 0.3655, 0.7414, 0.7229], ["O", 0.0844, 0.147, 0.7183], ["O", 0.6331, 0.3164, 0.2047], ["O", 0.4312, 0.4292, 0.8567], ["O", 0.1943, 0.5042, 0.5794], ["O", 0.7599, 0.1479, 0.3887], ["O", 0.8475, 0.4574, 0.6709], ["O", 0.9225, 0.6183, 0.8453], ["Sr", 0.6245, 0.5182, 0.4257], ["Sr", 0.8635, 0.0281, 0.3333], ["O", 0.4839, 0.7061, 0.557], ["Sr", 0.2707, 0.783, 0.2763], ["O", 0.0467, 0.1364, 0.8745], ["Sr", 0.8903, 0.6007, 0.752], ["Sr", 0.9589, 0.544, 0.4838], ["Sr", 0.2925, 0.1856, 0.8813], ["Sr", 0.6556, 0.0982, 0.2367], ["O", 0.6983, 0.9056, 0.2623], ["Sr", 0.6323, 0.9625, 0.6431], ["Hf", 0.6924, 0.8445, 0.7512], ["Sr", 0.2184, 0.0506, 0.3103], ["O", 0.7839, 0.8304, 0.5975], ["O", 0.6341, 0.994, 0.7364], ["Sr", 0.7152, 0.1193, 0.8139], ["Hf", 0.8659, 0.3442, 0.3546], ["O", 0.6293, 0.4663, 0.7569], ["Sr", 0.6607, 0.458, 0.8465], ["O", 0.5593, 0.0702, 0.5812], ["O", 0.3524, 0.781, 0.6354], ["O", 0.874, 0.1742, 0.6303], ["Sr", 0.6516, 0.5947, 0.5487], ["Sr", 0.0795, 0.5169, 0.8143], ["Sr", 0.1384, 0.3262, 0.2759], ["Sr", 0.7005, 0.9293, 0.5312], ["O", 0.4119, 0.5373, 0.4095], ["Sr", 0.3249, 0.0065, 0.6178], ["Sr", 0.9271, 0.6844, 0.3493], ["Sr", 0.9682, 0.2047, 0.4452], ["Sr", 0.0454, 0.2527, 0.5602], ["Hf", 0.369, 0.604, 0.618], ["O", 0.7146, 0.6978, 0.8955], ["O", 0.7233, 0.269, 0.3025], ["Sr", 0.2307, 0.9058, 0.4341], ["O", 0.6947, 0.7368, 0.4745], ["O", 0.8899, 0.5986, 0.5609], ["O", 0.5733, 0.3835, 0.4985], ["O", 0.1785, 0.8301, 0.3492], ["Sr", 0.3291, 0.2099, 0.5224], ["Sr", 0.4093, 0.4647, 0.7721], ["Sr", 0.6358, 0.2748, 0.719], ["O", 0.4237, 0.0426, 0.2719], ["O", 0.7417, 0.6031, 0.2797], ["O", 0.85, 0.0032, 0.7979], ["O", 0.1484, 0.3516, 0.7904], ["H", 0.106, 0.8097, 0.201], ["H", 0.5406, 0.2704, 0.1903], ["H", 0.9448, 0.2509, 0.1964], ["H", 0.3346, 0.5848, 0.2162], ["H", 0.5604, 0.9572, 0.9115], ["H", 0.7188, 0.6709, 0.9285], ["H", 0.5376, 0.1255, 0.8769], ["H", 0.0066, 0.1823, 0.8928]]}, "definitions": "The barrier for holes is the channel's valence edge less the insulator's, and that for electrons is the insulator's conduction edge less the channel's. By our own rule, the glass's valence edge passes over one filled level for every 20 anions, which in oxides usually puts it 0.2 to 0.7 eV under the highest, and with nitrogen can put it further. Its conduction edge passes over up to as many empty levels that are spread over fewer than ten atoms.", "notes_on_the_results": {"why_null": "Most of this design's stacks have no gap, so charge can cross their interfaces and pin the line-up. The mean barriers are left null, as are those of each stack with no gap."}, "run_times": ["r²SCAN and HSE06 on the channel in our DFT code, 2 runs (3 to 12 atoms): 22 to 28 s each on 16 vCPUs (AMD EPYC, Intel Xeon).", "melt, quench and vibrations of the glass with PET-MAD, 6 runs (101 atoms): 1,676 to 2,300 s each on 4 vCPUs (AMD EPYC).", "r²SCAN relaxation of the glass in our DFT code, 6 runs (101 atoms): 177 to 841 s each on 16 vCPUs (AMD EPYC, Intel Xeon).", "levels of the glass in our DFT code, once with HSE06 and twice with dielectric-dependent PBE0, 6 runs (101 atoms): 343 to 784 s each on 16 vCPUs (AMD EPYC).", "melt and quench of the film with PET-MAD, 16 runs (121 atoms): 1,746 to 2,391 s each on 4 vCPUs (AMD EPYC).", "relaxation of the sheet on the film with PET-MAD and D3, 16 runs (157 atoms): 181 to 822 s each on 4 vCPUs (AMD EPYC, Intel Xeon).", "r²SCAN+rVV10 relaxation of the stack in our DFT code, 16 runs (157 atoms): 100 to 412 s each on 16 vCPUs (AMD EPYC, Intel Xeon)."]}